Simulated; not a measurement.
{"formula": "AuInSe2", "space_group": "I-42m", "property": "refractive index and optical absorption", "method": {"name": "r²SCAN+rVV10 by independent particles, moved to HSE06's gap, without excitons, local fields, phonons or spin–orbit coupling", "program": "dft", "known_error": "In our tests on 54 crystals with direct gaps over 1.2 eV, it missed the refractive index measured below the gap by 3% on average, while Abbe numbers were about a quarter too high, and absorption near the edge was often only half the measured."}, "notes": ["If p, d or f levels of Au form a band edge, spin–orbit coupling mixes them, which can shrink the spread between polarisations.", "The onsets share the error of HSE06's gap. In our tests on 150 semiconductors to which it gave 1 to 4 eV, HSE06 missed the measured gap by 0.3 eV on average, and was up to about 1 eV too narrow in ionic ones.", "The remaining notes are on the crystal's structure and ground state.", "The gap in r²SCAN+rVV10 is typically 20 to 30% too narrow, by our tests.", "With spin–orbit coupling a gap in r²SCAN+rVV10 is usually too narrow, so it needn't be nearer the real one than the gap without."], "structure": {"cell": {"a": 5.805, "c": 13.158}, "sites": [["Au", "4e", 0, 0, 0.1083], ["In", "4d", 0, 0.5, 0.25], ["Se", "8i", 0.2061, 0.2061, 0.3745]], "relaxed_in": "r²SCAN+rVV10", "starting_structure": "a calculated one from the Open Quantum Materials Database"}, "values": {"refractive_index_at_long_wavelengths": 2.67, "electronic_permittivity": 7.14, "refractive_index_at_589_nm": 2.91, "refractive_index_at_589_nm_by_polarisation": {"across c": 2.92, "along c": 2.89}, "birefringence_at_long_wavelengths": 0.049, "birefringence_at_589_nm": 0.032, "abbe_number": null, "onset_of_direct_absorption_at_1_per_μm_eV": 2.77, "onset_above_band_gap_eV": 0.44, "onset_of_direct_absorption_at_10_per_μm_eV": 3.13, "direct_absorption_at_589_nm_per_μm": 0, "efficiency_of_an_ideal_solar_cell_0.5_μm_thick_by_direct_absorption_percent": 6.2}, "ground_state": {"method": "r²SCAN+rVV10", "program": "dft", "energy_above_hull_meV_per_atom": 16, "magnetic_order": "none"}, "notes_on_the_results": {"notes": ["Every transition is moved up by 0.55 eV, which makes the least direct gap 2.72 eV, as in HSE06. The band gap in HSE06 is 2.33 eV, and without phonons nothing is absorbed between the two.", "The transition across r²SCAN+rVV10's least direct gap, at Γ, is allowed: its Kane energy 2|p|²/m is 2.54 eV, as a mean over polarisations (3.8 across c and 0.00 along c). That is summed over the 2 transitions within about 0.03 eV of the lowest.", "Some polarisation reaches 1 per μm at 2.74 eV, and at 2.92 eV all of them do, a spread of 0.18 eV. By axis, it is first reached at 2.74 eV across c and 2.92 eV along c.", "Up to 10 eV, the mean ε₂, smoothed, has a peak of 13 at 5.1 eV.", "The mean index rises by 0.2398 from 656 to 486 nm, for an Abbe number of 8.0, which doesn't count, since the crystal absorbs at or near those wavelengths.", "Sunlight (AM1.5G) offers 8.5 mA/cm² above the band gap of 2.33 eV, of which a film 500 nm thick on a mirror, with no reflection at its front, absorbs 3.3 by direct transitions. With only the radiative loss of a perfect absorber with that gap, a film's efficiency would be 6.2%. With so indirect a gap a real film also absorbs with a phonon's help, as silicon does, and could be far more efficient.", "Spin–orbit coupling, which is left out, narrows the band gap by 0.11 eV, but hardly changes the least direct one."]}, "run_times": {"this_property": ["HSE06 single point with band energies (8 atoms, 75 k-points, bands at 6 k-points): 73 s on 16 vCPUs (Intel Xeon).", "r²SCAN+rVV10 single point with independent-particle optics, 2 runs (8 atoms, 75 k-points): 38 s (1 k-point for the optics, 16 empty bands) and 1.8 min (40 empty bands) on 4 vCPUs (AMD EPYC).", "Together these used 29 vCPU-minutes."]}}